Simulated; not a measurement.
{"formula": "K3CePu2S6", "space_group": "C2/m", "property": "Bader charges", "method": {"name": "r²SCAN+rVV10, with Bader's analysis of the density", "program": "our DFT code", "known_error": "In our tests on over 100 crystals, our DFT code's and VASP's mean charges of an element differed by 0.01 e in the median, and by about 0.3 e at most, in perchlorates, where our DFT code's match a calculation with all the electrons."}, "notes": ["A Bader charge is not an oxidation state: in a salt it's usually smaller, and in an alloy it also counts how the atoms share the space.", "Our own script averages the atoms' charges, and gives any maximum of the density on a bond between two like atoms of a non-metal or metalloid to those atoms.", "The values leave out spin–orbit coupling.", "The remaining notes are on the crystal's structure and ground state.", "r²SCAN leaves the 4f electron of trivalent Ce at the Fermi level, which can make an insulator a metal. A partly filled 4f shell has several states in r²SCAN, and a calculation can end in one that is up to 0.1 eV per atom above the lowest.", "A partly filled 5f shell has several states in r²SCAN, and a calculation can end in one that is up to 0.1 eV per atom above the lowest, with another gap and another ranking of the magnetic orders.", "r²SCAN puts the filled 5f levels of plutonium too high and the empty ones too low, so the real gap may be much wider than r²SCAN's.", "r²SCAN+rVV10 can choose the wrong magnetic order, or give one to a crystal that really has none."], "caution": "The crystal's structure or ground state is in some doubt; see the notes after the results.", "structure": {"cell": {"a": 7.187, "b": 12.55, "c": 7.625, "beta": 108.45}, "sites": [["K", "2a", 0, 0, 0], ["K", "4g", 0, 0.3338, 0], ["Ce", "2d", 0, 0.5, 0.5], ["Pu", "4h", 0, 0.1667, 0.5], ["S", "4i", 0.2306, 0, 0.7077], ["S", "8j", 0.2379, 0.3313, 0.7075]], "relaxed_in": "r²SCAN+rVV10", "starting_structure": "a calculated one from the Alexandria database"}, "values": {"mean_charges_e": {"K": 0.8, "Ce": 1.87, "Pu": 1.83, "S": -1.32}, "mean_basin_volumes_Å3": {"K": 21.1, "Ce": 20.5, "Pu": 20.9, "S": 33.5}}, "ground_state": {"method": "r²SCAN+rVV10", "program": "our DFT code", "energy_above_hull_meV_per_atom": 0, "magnetic_order": "ferromagnetic", "kind_of_order_is_decided_in_this_method": false}, "notes_on_the_results": {"notes": ["The remaining notes are on the crystal's structure and ground state.", "The ground state's moments on plutonium are the spins alone, without the orbital moments that spin–orbit coupling brings. The real moments on plutonium, and their order, may be quite different, or they may vanish.", "The magnetic order is undecided, since the lowest states are too close to rank with confidence.", "The gap depends on the order: in r²SCAN+rVV10 and on the same k-points, another state, with opposed spins and no net moment, has a gap that is 0.12 eV wider."]}, "run_times": {"this_property": ["Our DFT code, r²SCAN+rVV10 single point with Bader charges (12 atoms, 192 k-points, spin-polarised): 90 s on 16 vCPUs (AMD EPYC)."]}}